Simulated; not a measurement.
{"formula": "HfTi4Bi4", "space_group": "I4/m", "property": "orbital make-up of the electronic states", "method": {"name": "r²SCAN, with Löwdin's projections of the states", "program": "our DFT code", "known_error": "In our tests on 61 crystals, our DFT code and VASP agreed within 0.05 eV on a centre and 1 point on a share nine times in ten, but another choice of orbitals often changes a share by 10 to 60% of itself, and typically moves a centre by 0.1 eV, or by 0.3 for an early metal's d and 0.7 for a metal's p."}, "notes": ["Our DFT code projects the states on free atoms' orbitals, made orthogonal by Löwdin's method, and our own script averages over energy, so counts and shares are approximate.", "A shell's centre is the mean energy of the middle 80% of its filled states, over all its element's atoms, and its marks are the means around their 10% and 90% points. Its count includes its share of the bonds, so a formally empty shell has one too.", "Energies are from the Fermi level, and states are counted down to −17 eV. A shell may have gaps between its marks, so its centre is a mean and needn't be a level. Weight in a distant band can pull a mark far out, and the centre too.", "Densities of states are of both spins, and are converged to about 5%, except beside narrow peaks and in dips. Those at the Fermi level are averaged over about 0.1 eV, so beside a steep edge they take in its tail.", "The rest of the states lies in shells that aren't named, such as most elements' outer s, or in no orbital, as between the atoms. Most metals' empty p shells aren't projected on, so their neighbours' counts and shares take in part of that weight.", "These states are calculated without spin–orbit coupling, which would split Bi 6p and Hf 5d.", "The remaining notes are on the crystal's structure and ground state.", "r²SCAN can give a metal moments that are too large, or that the real one lacks, and can choose the wrong order."], "values": {"filled_shells": {"Hf 5d": {"electrons_per_atom": 3.1, "centre_eV": -1.73, "lower_mark_eV": -5.1, "upper_mark_eV": -0.4}, "Ti 3d": {"electrons_per_atom": 2.9, "centre_eV": -1.36, "lower_mark_eV": -3.8, "upper_mark_eV": -0.3}, "Bi 6s": {"electrons_per_atom": 1.7, "centre_eV": -11.04, "lower_mark_eV": -11.8, "upper_mark_eV": -7.8}, "Bi 6p": {"electrons_per_atom": 3.6, "centre_eV": -2.66, "lower_mark_eV": -4.5, "upper_mark_eV": -1.1}}, "states_at_the_fermi_level_per_eV_per_atom": 0.53, "mean_states_per_eV_per_atom_in_ranges_from_the_fermi_level": {"−1.5 to 0 eV": 0.87, "−0.3 to 0 eV": 0.64, "0 to 0.3 eV": 0.52, "0 to 1.5 eV": 0.9}, "shares_at_the_fermi_level_percent": {"Ti 3d": 72, "Hf 5d": 12, "Bi 6p": 11, "Bi 6s": 1, "the rest": 4}, "states_at_the_fermi_level_per_eV_per_atom_of_its_element": {"Hf 5d": 0.58, "Ti 3d": 0.86, "Bi 6s": 0.007, "Bi 6p": 0.13}}, "structure": {"cell": {"a": 10.719, "c": 3.816}, "sites": [["Hf", "2a", 0, 0, 0], ["Ti", "8h", 0.3118, 0.381, 0], ["Bi", "8h", 0.0614, 0.283, 0]], "relaxed_in": "r²SCAN", "starting_structure": "a calculated one, made by putting other elements into a structure from the Materials Project or the Crystallography Open Database and relaxing it with the learned potential PET-OMat"}, "ground_state": {"method": "r²SCAN", "program": "our DFT code", "energy_above_hull_meV_per_atom": 4, "magnetic_order": "ferromagnetic"}, "notes_on_the_results": {"notes": ["Within 1.5 eV of the Fermi level the density of states, per eV and atom and averaged over about 0.1 eV, is highest (1.19) at +0.55 eV. Within 1.5 eV of the Fermi level it is lowest (0.52) at +0.05 eV."]}, "run_times": {"this_property": ["Our DFT code, r²SCAN single point with density of states (9 atoms, 10×10×10 k-mesh, 18×18×18 k-mesh for the density of states, spin-polarised): 3.5 min on 16 vCPUs (AMD EPYC)."]}}